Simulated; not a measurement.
{"formula": "MnPtGa", "space_group": "P6_3/mmc", "property": "relaxed structure and ground state", "method": {"name": "PBEsol", "program": "VASP 6.6.1", "in_general": "The crystal is relaxed with density functional theory in VASP, a plane-wave PAW code, using PBEsol, a GGA functional, with spin. DFT starts from a learned potential's guess (PET-MAD or PET-OMat) where that lies near the starting structure, and from the starting structure too where the guess goes far. A few collinear magnetic orders are tried wherever a moment survives, and the relaxation keeps the starting symmetry unless such an order lowers it. All this is at 0 K, for perfectly ordered crystals, without zero-point energy, spin–orbit coupling, a Hubbard U or long-range dispersion forces. VASP gives the energies, forces and stresses, and our own optimiser moves the atoms and the cell, with the stress corrected for the finite cutoff."}, "caution": "Some of these results are doubtful; see the notes after them.", "structure": {"cell": {"a": 4.289, "c": 5.399}, "sites": [["Mn", "2a", 0, 0, 0], ["Pt", "2c", "1/3", "2/3", 0.25], ["Ga", "2d", "1/3", "2/3", 0.75]], "relaxed_in": "PBEsol", "starting_structure": "a measured one from the Crystallography Open Database", "before_relaxation": {"space_group": "P6_3/mmc", "cell": {"a": 4.328, "c": 5.576}, "sites": [["Mn", "2a", 0, 0, 0], ["Pt", "2c", "1/3", "2/3", 0.25], ["Ga", "2d", "1/3", "2/3", 0.75]]}}, "values": {"volume_Å3_per_atom": 14.34, "density_g_per_cm3": 12.35, "formation_energy_eV_per_atom": -0.388, "band_gap_eV": 0.0, "magnetic_order": "antiferromagnetic", "net_spin_moment_μB_per_formula_unit": 0.0, "largest_atomic_spin_moment_μB": 3.4}, "measured": ["Measured at an unlisted temperature: a = 4.328 Å and c = 5.576 Å (Journal of the Less-Common Metals 99, 125, 1984; COD 1523336). The relaxed volume is 4.9% smaller."], "notes_on_the_results": {"notes": ["Relaxed MnPtGa: space group P6_3/mmc, 6 atoms in the primitive cell, 14.34 Å³ per atom, 12.35 g/cm³", "Neighbours: Mn has 2 Mn at 2.70 Å, 6 Pt at 2.82 Å and 6 Ga at 2.82 Å. Pt has 5 Ga (3 at 2.48 and 2 at 2.70 Å) and 6 Mn at 2.82 Å. Ga has 5 Pt (3 at 2.48 and 2 at 2.70 Å) and 6 Mn at 2.82 Å. The shortest Pt–Pt distance is 3.66 Å and Ga–Ga 3.66 Å.", "Formation energy: −0.388 eV per atom, from α-Mn (space group I-43m, taken as ferrimagnetic, unlike the real metal), fcc Pt (space group Fm-3m) and α-Ga (space group Cmce).", "Magnetism: antiferromagnetic, with no net moment. Spins are opposed in half of the Mn–Mn pairs at 2.70 Å. The spins form (001) layers 2.7 Å apart, two up and two down. The moments within atomic spheres, whose radii are about 0.4 of each atom's shortest bond and so grow with it, are Mn ±3.40; Pt ±0.10 and 0.00; Ga ±0.05 and 0.00 μB.", "This is the lowest state found from seven collinear starts. On the structure relaxed from parallel spins, rougher runs with fewer k-points give the states these energies in meV per Mn, by the share of Mn–Mn pairs that are opposed: this order (half at 2.66 Å and none at 4.30 Å), −3.0; parallel, 0; all at 2.66 Å and none at 4.30 Å, +11.0; none at 2.66 Å and 1/3 at 4.30 Å, +17.3. With each relaxed and with the full k-points, this state lies 12.8 meV per Mn below parallel spins. The list leaves out further states, from +54 up.", "This order shifts atoms by up to 0.01 Å, which is averaged out in the structure above.", "Band gap (PBEsol): none, so it is a metal. The density of states at the Fermi level, averaged over about 0.1 eV, is 0.59 per eV per atom."]}, "run_times": {"this_calculation": ["VASP, PBEsol single point, 11 runs (spin-polarised): from 16 s (6 atoms, 100 k-points, light settings) to 5.7 min (12 atoms, 192 k-points, light settings) on 16 vCPUs, summing to 22 min.", "VASP, PBEsol single point (24 atoms, 96 k-points, spin-polarised, light settings): 9.3 min on 32 vCPUs (AMD EPYC).", "The learned potential PET-OMat, finite-difference Hessian to precondition DFT's relaxation, 5 runs: from 8 s (6 atoms) to 9 s (12 atoms) on 4 vCPUs (AMD EPYC), summing to 43 s.", "VASP, PBEsol relaxation, 5 runs (spin-polarised): from 1.7 min (6 atoms, 294 k-points, 3 steps) to 15 min (12 atoms, 324 k-points, 3 steps) on 16 vCPUs, summing to 26 min.", "VASP, PBEsol single point with band energies (12 atoms, 324 k-points, bands at 71 k-points, spin-polarised): 7.5 min on 16 vCPUs (AMD EPYC).", "Together these used 20 vCPU-hours."]}}